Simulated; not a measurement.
{"formula": "C12H10N2PtS2", "space_group": "C2/c", "property": "orbital make-up of the electronic states", "method": {"name": "r²SCAN+rVV10, with Löwdin's projections of the states", "program": "our DFT code", "known_error": "In our tests on 61 crystals, our DFT code and VASP agreed within 0.05 eV on a centre and 1 point on a share nine times in ten, but another choice of orbitals often changes a share by 10 to 60% of itself, and typically moves a centre by 0.1 eV, or by 0.3 for an early metal's d and 0.7 for a metal's p."}, "notes": ["Our DFT code projects the states on free atoms' orbitals, made orthogonal by Löwdin's method, and our own script averages over energy, so counts and shares are approximate.", "A shell's centre is the mean energy of the middle 80% of its filled states, over all its element's atoms, and its marks are the means around their 10% and 90% points. Its count includes its share of the bonds, so a formally empty shell has one too.", "What a shell has below the lowest energy that is counted, as in the 2s bands of N, O and F, is left out, so its count can be short.", "Energies are from the valence-band top, and states are counted down to −12 eV. A shell may have gaps between its marks, so its centre is a mean and needn't be a level. Weight in a distant band can pull a mark far out, and the centre too.", "The shares of the highest filled and the lowest empty state are means over any states that are degenerate with them. Those within 0.3 eV can differ, since a flatter band nearby can outweigh that state.", "The rest of the states lies in shells that aren't named, such as most elements' outer s, or in no orbital, as between the atoms. Most metals' empty p shells aren't projected on, so their neighbours' counts and shares take in part of that weight.", "These states are calculated without spin–orbit coupling, which would split Pt 5d."], "caution": "The crystal's structure or ground state is in some doubt; see the notes after the results.", "values": {"filled_shells": {"N 2p": {"electrons_per_atom": 3.1, "centre_eV": -6.4, "lower_mark_eV": -9.3, "upper_mark_eV": -3.1}, "H 1s": {"electrons_per_atom": 0.6, "centre_eV": -7.16, "lower_mark_eV": -9.6, "upper_mark_eV": -4.7}, "Pt 5d": {"electrons_per_atom": 8.5, "centre_eV": -3.05, "lower_mark_eV": -6.5, "upper_mark_eV": -1.4}, "C 2p": {"electrons_per_atom": 2.5, "centre_eV": -6.02, "lower_mark_eV": -9.2, "upper_mark_eV": -2.6}, "S 3p": {"electrons_per_atom": 4.3, "centre_eV": -3.34, "lower_mark_eV": -6.9, "upper_mark_eV": -0.6}}, "shares_within_0.3_eV_of_the_valence_band_top_percent": {"S 3p": 49, "C 2p": 37, "Pt 5d": 8, "N 2p": 1, "the rest": 4}, "shares_within_0.3_eV_of_the_conduction_band_bottom_percent": {"C 2p": 60, "N 2p": 23, "S 3p": 7, "Pt 5d": 6, "the rest": 4}, "shares_of_the_highest_filled_state_percent": {"S 3p": 46, "C 2p": 43, "Pt 5d": 6, "N 2p": 1, "the rest": 4}, "shares_of_the_lowest_empty_state_percent": {"C 2p": 55, "N 2p": 28, "Pt 5d": 7, "S 3p": 4, "the rest": 6}}, "structure": {"cell": {"a": 16.264, "b": 11.469, "c": 6.887, "beta": 114.57}, "sites": [["N", "8f", 0.085, 0.0597, 0.2843], ["H", "8f", 0.066, 0.2334, 0.7681], ["H", "8f", 0.0808, 0.4531, 0.7743], ["H", "8f", 0.2002, 0.1549, 0.3377], ["H", "8f", 0.2048, 0.4822, 0.1376], ["H", "8f", 0.2262, 0.2165, 0.8198], ["Pt", "4e", 0, 0.1971, 0.25], ["C", "8f", 0.0434, 0.4671, 0.2645], ["C", "8f", 0.0472, 0.048, 0.7682], ["C", "8f", 0.0975, 0.1488, 0.7832], ["C", "8f", 0.1725, 0.0677, 0.3201], ["C", "8f", 0.1869, 0.1394, 0.8146], ["C", "8f", 0.2252, 0.0291, 0.8354], ["S", "8f", 0.1016, 0.3374, 0.2857]], "relaxed_in": "r²SCAN+rVV10", "starting_structure": "a measured one from the Crystallography Open Database"}, "ground_state": {"method": "r²SCAN+rVV10", "program": "our DFT code", "energy_above_hull_meV_per_atom": 212, "magnetic_order": "none"}, "notes_on_the_results": {"notes": ["The remaining notes are on the crystal's structure and ground state.", "Its volume ends 5% smaller than in the measured structure from which it began. The calculation leaves out thermal and zero-point expansion.", "In our tests on crystals of molecules, so narrow a gap in r²SCAN+rVV10 was typically 25 to 40% narrower than HSE06's."]}, "run_times": {"this_property": ["Our DFT code, r²SCAN+rVV10 single point with density of states (54 atoms, 36 k-points, 324-point k-mesh for the density of states): 84 s on 16 vCPUs (AMD EPYC)."]}}